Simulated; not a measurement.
{"formula": "Cu3Zn", "space_group": "I4/mmm", "property": "plasma frequency and Fermi velocity", "method": {"name": "r²SCAN", "program": "The DFT code and BoltzTraP2 26.3.1", "known_error": "In our tests on 28 metals, its plasma frequencies missed the measured ones by 13% in the median and were mostly too high, most of all in the magnets Fe and FeSn, at 1.7 and 2.6 times the measured."}, "notes": ["BoltzTraP2 interpolated the bands from 380 irreducible k-points. The sums over the Fermi surface are at 300 K, without spin–orbit coupling. The plasma frequency is Drude's, unscreened. All electrons are taken to have one mean free path λ, which isn't calculated. Correlations that make electrons heavier are left out."], "structure": {"cell": {"a": 3.634, "c": 7.218}, "sites": [["Cu", "2a", 0, 0, 0], ["Cu", "4d", 0, 0.5, 0.25], ["Zn", "2b", 0, 0, 0.5]], "relaxed_in": "r²SCAN", "starting_structure": "a calculated one from the Alexandria database"}, "values": {"plasma_frequency_eV": 9.4, "rms_fermi_velocity_1e5_m_per_s": 12.1, "resistivity_times_mean_free_path_1e-16_ohm_m2": 6.77, "lowest_plasma_frequency_eV": 9.28, "highest_plasma_frequency_eV": 9.64, "resistivity_times_mean_free_path_along_best_axis_1e-16_ohm_m2": 6.45, "resistivity_times_mean_free_path_along_worst_axis_1e-16_ohm_m2": 6.94}, "ground_state": {"method": "r²SCAN", "program": "dft", "energy_above_hull_meV_per_atom": 0, "magnetic_order": "none"}, "notes_on_the_results": {"notes": ["The plasma frequency is 9.28 eV in the ab plane and 9.64 along c, with a root mean square of 9.40. On their own k-mesh, these sums have 0.28 states per eV and atom at the Fermi level.", "The resistivity times λ is 6.94 × 10⁻¹⁶ Ω m² in the ab plane and 6.45 along c, with a harmonic mean of 6.77."]}, "run_times": {"this_property": ["r²SCAN single point with band energies, 3 runs (4 atoms, 972 k-points): from 11 s (bands at 153 k-points) to 13 s (bands at 320 k-points) on 4 vCPUs (Intel Xeon), summing to 37 s.", "BoltzTraP2, band interpolation and Boltzmann transport, 2 runs (4 atoms, 3 bands): 8 s (153 irreducible k-points) and 8 s (380 irreducible k-points) on 4 vCPUs (Intel Xeon).", "Together these used 3.5 vCPU-minutes."]}}